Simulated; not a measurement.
{"formula": "K4PaU3O12", "space_group": "Im-3m", "property": "effective masses", "method": {"name": "r²SCAN+U without spin–orbit coupling or phonons, as the bare bands' conductivity masses, averaged over each edge's carriers at 300 K", "program": "The DFT code and BoltzTraP2 26.3.1"}, "notes": ["The distance to the next band is the least at one k-point, among the states within 0.1 eV of the edge.", "The moments are held in their order, which a real crystal may have lost at 300 K. Another order, even of nearly the same energy, can halve or double a heavy mass.", "Values are capped at 50 mₑ. A heavier mass is only rough, and the interpolation's noise can make it far too light.", "The calculated cell is nearly 8 copies of a smaller one. That folds the bands, so the next band can be the same one, brought from another wavevector.", "These masses can depend strongly on the U, and with the same U two codes differed by a quarter in one of our tests. Real carriers in such a crystal may hop as small polarons, which are left out.", "In reality an actinide's 5f bands are much changed by spin–orbit coupling and by correlation, which are left out, so the figures for any edge that is made of them are only a rough guide.", "The remaining notes are on the crystal's structure and ground state.", "Few compounds of Pa have been made, so a missing competing phase is likelier than usual.", "The ground state's moments on uranium are the spins alone, without the orbital moments that spin–orbit coupling brings. The real moments on uranium, and their order, may be quite different, or they may vanish.", "In our tests on UO₂, CeO₂ and CeF₃, the gap in r²SCAN+U was about 1 to 3 eV too narrow (against the measured gaps in Chen and Kaltsoyannis, J. Phys. Chem. C 126, 11426, 2022; Lukens et al., Chemical Science, 2023; and Itoh et al., Journal of Luminescence, 2009).", "With spin–orbit coupling a gap in r²SCAN+U is usually too narrow, so it needn't be nearer the real one than the gap without.", "r²SCAN+U can choose the wrong magnetic order, or give one to a crystal that really has none."], "caution": "Some of these results are doubtful; see the notes after them.", "structure": {"cell": {"a": 8.64}, "sites": [["K", "8c", 0.25, 0.25, 0.25], ["Pa", "2a", 0, 0, 0], ["U", "6b", 0, 0.5, 0.5], ["O", "12d", 0.25, 0, 0.5], ["O", "12e", 0.2513, 0, 0]], "relaxed_in": "r²SCAN+U (U = 1 eV on uranium)", "starting_structure": "a calculated one from the Alexandria database"}, "values": {"electron_mass_mₑ": 2.5, "electron_density_of_states_mass_mₑ": 6.0, "effective_density_of_conduction_states_at_300_K_per_cm3": 3.7e+20, "distance_to_the_next_conduction_band_of_its_spin_eV": 0.0, "hole_mass_mₑ": "over 50", "hole_density_of_states_mass_mₑ": 47, "effective_density_of_valence_states_at_300_K_per_cm3": 8.1e+21, "distance_to_the_next_valence_band_of_its_spin_eV": 0.0}, "ground_state": {"method": "r²SCAN+U", "program": "dft", "energy_above_hull_meV_per_atom": 0, "magnetic_order": "antiferromagnetic"}, "notes_on_the_results": {"notes": ["Three bands of one spin meet at the conduction bottom, to within 5 meV.", "Holes: 4100 mₑ in all directions. Their density-of-states mass, with all bands and valleys, is 47.1 mₑ. Two bands of one spin meet at the edge, to within 5 meV.", "The remaining notes are on the crystal's structure and ground state.", "The ground state's band edges weren't searched for again with spin–orbit coupling, so its gap with that may be too wide."], "on_the_method": {"known_error": "We have no test on magnets or on bands as narrow as its holes', whose masses depend strongly on the functional and the U, and whose real carriers often hop as small polarons."}}, "run_times": {"this_property": ["r²SCAN+U single point with band energies, 7 runs (40 atoms, 54 k-points, spin-polarised): from 43 s (bands at 10 k-points) to 5.8 min (bands at 160 k-points) on 16 vCPUs (Intel Xeon), summing to 23 min.", "BoltzTraP2, band interpolation and Boltzmann transport (40 atoms, 50 bands, 56 irreducible k-points): 8 s on 4 vCPUs (AMD EPYC).", "Together these used 6.3 vCPU-hours."]}}